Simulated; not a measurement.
{"formula": "Dy(IO3)3·2H2O", "space_group": "P-1", "property": "Bader charges", "method": {"name": "r²SCAN+rVV10, with Bader's analysis of the density", "program": "our DFT code", "known_error": "In our tests on ten compounds of lanthanides with 4f in the core, our DFT code's charge on the lanthanide was 0.03 to 0.08 e higher than VASP's, and no other element's differed by more."}, "notes": ["Sites are numbered by element in the order of the structure's list, and are given only where an element's atoms differ by 0.05 e or more.", "A Bader charge is not an oxidation state: in a salt it's usually smaller, and in an alloy it also counts how the atoms share the space.", "Our own script averages the atoms' charges, and gives any maximum of the density on a bond between two like atoms of a non-metal or metalloid to those atoms.", "The values leave out spin–orbit coupling.", "The remaining notes are on the crystal's structure and ground state.", "Dy is calculated as trivalent, with its 4f electrons held in the core, so their moment and levels are left out. Its PAW file is pslibrary's, regenerated with an added f projector that was set by agreement with VASP.", "The gap in r²SCAN+rVV10 is usually too narrow, but the 4f levels that are left out, above all Pr's and Tb's, can really lie inside a wide gap, and make the real one narrower still.", "The ground state's values with spin–orbit coupling are our DFT code's without it, plus the changes that VASP finds in r²SCAN, since our DFT code can't add it with our PAW files that hold 4f electrons in the core."], "structure": {"cell": {"a": 6.974, "b": 7.093, "c": 10.473, "alpha": 94.04, "beta": 104.65, "gamma": 109.47}, "sites": [["Dy", "2i", 0.1129, 0.4136, 0.2889], ["H", "2i", 0.1208, 0.2565, 0.9011], ["H", "2i", 0.18, 0.0234, 0.3133], ["H", "2i", 0.1958, 0.0732, 0.893], ["H", "2i", 0.2906, 0.0902, 0.2031], ["I", "2i", 0.2804, 0.7276, 0.0373], ["I", "2i", 0.2793, 0.3542, 0.6677], ["I", "2i", 0.3117, 0.8506, 0.5708], ["O", "2i", 0.0851, 0.63, 0.128], ["O", "2i", 0.0909, 0.8573, 0.6308], ["O", "2i", 0.1038, 0.8066, 0.9115], ["O", "2i", 0.1492, 0.7387, 0.3979], ["O", "2i", 0.227, 0.136, 0.267], ["O", "2i", 0.2242, 0.5596, 0.7488], ["O", "2i", 0.2419, 0.2203, 0.8945], ["O", "2i", 0.2886, 0.4666, 0.5166], ["O", "2i", 0.3935, 0.1134, 0.5425], ["O", "2i", 0.4394, 0.9716, 0.1402], ["O", "2i", 0.4368, 0.5487, 0.2435]], "relaxed_in": "r²SCAN+rVV10", "starting_structure": "a measured one from the Crystallography Open Database"}, "values": {"mean_charges_e": {"Dy": 2.32, "H": 0.63, "I": 2.72, "O": -1.18}, "charges_of_unlike_sites_e": {"I1": 2.69, "I2": 2.76, "I3": 2.71, "O1": -1.18, "O2": -1.17, "O3": -1.16, "O4": -1.18, "O5": -1.25, "O6": -1.19, "O7": -1.24, "O8": -1.19, "O9": -1.14, "O10": -1.12, "O11": -1.19}, "mean_basin_volumes_Å3": {"Dy": 12.9, "H": 1.9, "I": 16.0, "O": 15.0}}, "ground_state": {"method": "r²SCAN+rVV10", "program": "our DFT code", "energy_above_hull_meV_per_atom": 0, "magnetic_order_without_4f_moments": "none"}, "notes_on_the_results": {"notes": ["The remaining notes are on the crystal's structure and ground state.", "Its volume ends 8% smaller than in the measured structure from which it began. The calculation leaves out thermal and zero-point expansion."]}, "run_times": {"this_property": ["Our DFT code, r²SCAN+rVV10 single point with Bader charges (38 atoms, 90 k-points): 61 s on 16 vCPUs (AMD EPYC)."]}}